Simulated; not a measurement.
{"formula": "Sm3Si6N11", "space_group": "P4bm", "property": "infrared spectrum", "method": {"name": "r²SCAN, from the harmonic vibrations at Γ and the Born charges", "program": "our DFT code", "known_error": "In our tests of r²SCAN on 200 measured infrared and Raman lines of 41 crystals, half of the frequencies were within 1.6% and nine in ten within 7%, soft ones worst, but no intensity was compared with a measurement; none of those tests used our PAW files with 4f in the core."}, "notes": ["By symmetry, the optical modes are 12B1 + 16B2, seen in Raman spectra alone; 16A1 + 30E, seen in both Raman and infrared spectra; and 13A2, seen in neither.", "Only a few kinds of bond are examined in naming a mode's motion, so it may also stretch others.", "The lines are at their harmonic, transverse frequencies. Stability away from Γ wasn't calculated. Intensities are areas, averaged over directions and for a mole of the formula as it's written. A relative one has the largest as 100, and is null where symmetry forbids the line. Brackets give the direction of the field that is absorbed. Only the main shares of the kinetic energy are given.", "The remaining notes are on the crystal's structure and ground state.", "Sm is calculated as trivalent, with its 4f electrons held in the core, so their moment and levels are left out. Its PAW file is pslibrary's, regenerated with an added f projector that was set by agreement with VASP.", "Sm's empty 4f level may really lie below the conduction band, and narrow the gap.", "The gap in r²SCAN is usually too narrow, unless a real 4f level lies inside it."], "caution": "Some of these results are doubtful; see the notes after them.", "structure": {"cell": {"a": 10.004, "c": 4.854}, "sites": [["Sm", "2a", 0, 0, 0], ["Sm", "4c", 0.1821, 0.6821, 0.0159], ["Si", "4c", 0.3819, 0.8819, 0.0605], ["Si", "8d", 0.0793, 0.2088, 0.5494], ["N", "2b", 0.5, 0, 0.0907], ["N", "4c", 0.3472, 0.8472, 0.7134], ["N", "8d", 0.0773, 0.2271, 0.1958], ["N", "8d", 0.0796, 0.8199, 0.6651]], "relaxed_in": "r²SCAN", "starting_structure": "a calculated one from the Materials Project"}, "values": {"infrared_active_lines": 46, "strongest_line_cm-1": 866, "its_intensity_km_per_mol": 3062, "total_intensity_km_per_mol": 25820, "highest_polar_longitudinal_frequency_cm-1": 1201, "lines": [{"frequency_cm-1": 78, "symmetry": "E (⊥ c)", "relative_intensity": 0, "raman_active": true, "kinetic_energy": "Sm 89%"}, {"frequency_cm-1": 86, "symmetry": "B2", "relative_intensity": null, "raman_active": true, "kinetic_energy": "Sm 95%"}, {"frequency_cm-1": 100, "symmetry": "B1", "relative_intensity": null, "raman_active": true, "kinetic_energy": "Sm 88%"}, {"frequency_cm-1": 108, "symmetry": "A1 (∥ c)", "relative_intensity": 0, "raman_active": true, "kinetic_energy": "Sm 93%"}, {"frequency_cm-1": 108, "symmetry": "E (⊥ c)", "relative_intensity": 4, "raman_active": true, "kinetic_energy": "Sm 91%"}, {"frequency_cm-1": 110, "symmetry": "A2", "relative_intensity": null, "raman_active": false, "kinetic_energy": "Sm 90%"}, {"frequency_cm-1": 126, "symmetry": "A2", "relative_intensity": null, "raman_active": false, "kinetic_energy": "Sm 96%"}, {"frequency_cm-1": 138, "symmetry": "A1 (∥ c)", "relative_intensity": 0, "raman_active": true, "kinetic_energy": "Sm 93%"}, {"frequency_cm-1": 150, "symmetry": "E (⊥ c)", "relative_intensity": 1, "raman_active": true, "kinetic_energy": "Sm 93%"}, {"frequency_cm-1": 158, "symmetry": "E (⊥ c)", "relative_intensity": 10, "raman_active": true, "kinetic_energy": "Sm 76%"}, {"frequency_cm-1": 171, "symmetry": "B2", "relative_intensity": null, "raman_active": true, "kinetic_energy": "Sm 97%"}, {"frequency_cm-1": 185, "symmetry": "A1 (∥ c)", "relative_intensity": 12, "raman_active": true, "kinetic_energy": "Sm 45%, Si 30%, N 25%"}, {"frequency_cm-1": 191, "symmetry": "E (⊥ c)", "relative_intensity": 14, "raman_active": true, "kinetic_energy": "Sm 48%, N 28%, Si 24%"}, {"frequency_cm-1": 197, "symmetry": "E (⊥ c)", "relative_intensity": 20, "raman_active": true, "kinetic_energy": "N 44%, Si 35%, Sm 21%"}, {"frequency_cm-1": 198, "symmetry": "B1", "relative_intensity": null, "raman_active": true, "kinetic_energy": "N 79%"}, {"frequency_cm-1": 212, "symmetry": "A1 (∥ c)", "relative_intensity": 0, "raman_active": true, "kinetic_energy": "N 57%, Si 38%"}, {"frequency_cm-1": 217, "symmetry": "B2", "relative_intensity": null, "raman_active": true, "kinetic_energy": "Si 52%, N 47%"}, {"frequency_cm-1": 229, "symmetry": "A2", "relative_intensity": null, "raman_active": false, "kinetic_energy": "N 61%, Si 35%"}, {"frequency_cm-1": 230, "symmetry": "E (⊥ c)", "relative_intensity": 3, "raman_active": true, "kinetic_energy": "N 59%, Si 31%"}, {"frequency_cm-1": 230, "symmetry": "B1", "relative_intensity": null, "raman_active": true, "kinetic_energy": "N 57%, Si 40%"}, {"frequency_cm-1": 259, "symmetry": "B2", "relative_intensity": null, "raman_active": true, "kinetic_energy": "N 85%"}, {"frequency_cm-1": 266, "symmetry": "E (⊥ c)", "relative_intensity": 2, "raman_active": true, "kinetic_energy": "N 71%, Si 26%"}, {"frequency_cm-1": 287, "symmetry": "A1 (∥ c)", "relative_intensity": 1, "raman_active": true, "kinetic_energy": "N 84%"}, {"frequency_cm-1": 295, "symmetry": "B2", "relative_intensity": null, "raman_active": true, "kinetic_energy": "N 83%, Si 16%"}, {"frequency_cm-1": 297, "symmetry": "B1", "relative_intensity": null, "raman_active": true, "kinetic_energy": "N 66%, Si 34%"}, {"frequency_cm-1": 299, "symmetry": "E (⊥ c)", "relative_intensity": 3, "raman_active": true, "kinetic_energy": "N 65%, Si 34%"}, {"frequency_cm-1": 303, "symmetry": "A2", "relative_intensity": null, "raman_active": false, "kinetic_energy": "N 58%, Si 35%"}, {"frequency_cm-1": 315, "symmetry": "E (⊥ c)", "relative_intensity": 1, "raman_active": true, "kinetic_energy": "N 55%, Si 44%"}, {"frequency_cm-1": 335, "symmetry": "A2", "relative_intensity": null, "raman_active": false, "kinetic_energy": "Si 66%, N 33%"}, {"frequency_cm-1": 357, "symmetry": "B2", "relative_intensity": null, "raman_active": true, "kinetic_energy": "N 62%, Si 36%"}, {"frequency_cm-1": 369, "symmetry": "E (⊥ c)", "relative_intensity": 0, "raman_active": true, "kinetic_energy": "N 57%, Si 41%"}, {"frequency_cm-1": 400, "symmetry": "E (⊥ c)", "relative_intensity": 17, "raman_active": true, "kinetic_energy": "N 89%"}, {"frequency_cm-1": 405, "symmetry": "B2", "relative_intensity": null, "raman_active": true, "kinetic_energy": "N 71%, Si 28%"}, {"frequency_cm-1": 405, "symmetry": "A1 (∥ c)", "relative_intensity": 0, "raman_active": true, "kinetic_energy": "N 91%"}, {"frequency_cm-1": 406, "symmetry": "A2", "relative_intensity": null, "raman_active": false, "kinetic_energy": "N 55%, Si 45%"}, {"frequency_cm-1": 420, "symmetry": "E (⊥ c)", "relative_intensity": 15, "raman_active": true, "kinetic_energy": "N 68%, Si 30%"}, {"frequency_cm-1": 421, "symmetry": "B1", "relative_intensity": null, "raman_active": true, "kinetic_energy": "Si 51%, N 49%"}, {"frequency_cm-1": 438, "symmetry": "B1", "relative_intensity": null, "raman_active": true, "kinetic_energy": "Si 82%, N 18%"}, {"frequency_cm-1": 449, "symmetry": "E (⊥ c)", "relative_intensity": 8, "raman_active": true, "kinetic_energy": "N 58%, Si 41%"}, {"frequency_cm-1": 451, "symmetry": "A2", "relative_intensity": null, "raman_active": false, "kinetic_energy": "Si 52%, N 47%"}, {"frequency_cm-1": 454, "symmetry": "A1 (∥ c)", "relative_intensity": 32, "raman_active": true, "kinetic_energy": "N 70%, Si 30%"}, {"frequency_cm-1": 475, "symmetry": "A1 (∥ c)", "relative_intensity": 1, "raman_active": true, "kinetic_energy": "N 59%, Si 41%"}, {"frequency_cm-1": 478, "symmetry": "E (⊥ c)", "relative_intensity": 42, "raman_active": true, "kinetic_energy": "Si 51%, N 49%"}, {"frequency_cm-1": 501, "symmetry": "E (⊥ c)", "relative_intensity": 14, "raman_active": true, "kinetic_energy": "N 63%, Si 36%"}, {"frequency_cm-1": 501, "symmetry": "B2", "relative_intensity": null, "raman_active": true, "kinetic_energy": "N 89%"}, {"frequency_cm-1": 503, "symmetry": "B1", "relative_intensity": null, "raman_active": true, "kinetic_energy": "N 90%"}, {"frequency_cm-1": 517, "symmetry": "B2", "relative_intensity": null, "raman_active": true, "kinetic_energy": "N 55%, Si 44%"}, {"frequency_cm-1": 522, "symmetry": "E (⊥ c)", "relative_intensity": 20, "raman_active": true, "kinetic_energy": "N 53%, Si 47%"}, {"frequency_cm-1": 554, "symmetry": "A1 (∥ c)", "relative_intensity": 18, "raman_active": true, "kinetic_energy": "Si 50%, N 49%"}, {"frequency_cm-1": 555, "symmetry": "E (⊥ c)", "relative_intensity": 3, "raman_active": true, "kinetic_energy": "N 72%, Si 28%"}, {"frequency_cm-1": 559, "symmetry": "B2", "relative_intensity": null, "raman_active": true, "kinetic_energy": "Si 63%, N 37%"}, {"frequency_cm-1": 575, "symmetry": "A2", "relative_intensity": null, "raman_active": false, "kinetic_energy": "N 65%, Si 35%"}, {"frequency_cm-1": 580, "symmetry": "A1 (∥ c)", "relative_intensity": 0, "raman_active": true, "kinetic_energy": "N 72%, Si 27%"}, {"frequency_cm-1": 583, "symmetry": "E (⊥ c)", "relative_intensity": 4, "raman_active": true, "kinetic_energy": "Si 60%, N 40%"}, {"frequency_cm-1": 625, "symmetry": "A2", "relative_intensity": null, "raman_active": false, "kinetic_energy": "N 81%, Si 19%"}, {"frequency_cm-1": 648, "symmetry": "E (⊥ c)", "relative_intensity": 8, "raman_active": true, "kinetic_energy": "N 52%, Si 48%"}, {"frequency_cm-1": 657, "symmetry": "B2", "relative_intensity": null, "raman_active": true, "kinetic_energy": "Si 76%, N 24%"}, {"frequency_cm-1": 669, "symmetry": "A1 (∥ c)", "relative_intensity": 26, "raman_active": true, "kinetic_energy": "N 52%, Si 48%"}, {"frequency_cm-1": 673, "symmetry": "B1", "relative_intensity": null, "raman_active": true, "kinetic_energy": "Si 69%, N 31%", "motion": "stretches Si–N"}, {"frequency_cm-1": 675, "symmetry": "E (⊥ c)", "relative_intensity": 14, "raman_active": true, "kinetic_energy": "N 54%, Si 46%"}, {"frequency_cm-1": 691, "symmetry": "A1 (∥ c)", "relative_intensity": 5, "raman_active": true, "kinetic_energy": "Si 79%, N 21%"}, {"frequency_cm-1": 700, "symmetry": "B1", "relative_intensity": null, "raman_active": true, "kinetic_energy": "N 55%, Si 45%", "motion": "stretches Si–N"}, {"frequency_cm-1": 722, "symmetry": "E (⊥ c)", "relative_intensity": 20, "raman_active": true, "kinetic_energy": "Si 54%, N 46%", "motion": "stretches Si–N"}, {"frequency_cm-1": 727, "symmetry": "E (⊥ c)", "relative_intensity": 29, "raman_active": true, "kinetic_energy": "N 52%, Si 48%", "motion": "stretches Si–N"}, {"frequency_cm-1": 730, "symmetry": "B2", "relative_intensity": null, "raman_active": true, "kinetic_energy": "Si 60%, N 40%", "motion": "stretches Si–N"}, {"frequency_cm-1": 747, "symmetry": "A2", "relative_intensity": null, "raman_active": false, "kinetic_energy": "N 53%, Si 46%", "motion": "stretches Si–N"}, {"frequency_cm-1": 769, "symmetry": "B2", "relative_intensity": null, "raman_active": true, "kinetic_energy": "N 54%, Si 46%", "motion": "stretches Si–N"}, {"frequency_cm-1": 773, "symmetry": "A1 (∥ c)", "relative_intensity": 55, "raman_active": true, "kinetic_energy": "N 51%, Si 49%", "motion": "stretches Si–N"}, {"frequency_cm-1": 856, "symmetry": "B1", "relative_intensity": null, "raman_active": true, "kinetic_energy": "N 73%, Si 27%", "motion": "stretches Si–N"}, {"frequency_cm-1": 862, "symmetry": "E (⊥ c)", "relative_intensity": 78, "raman_active": true, "kinetic_energy": "N 80%, Si 20%", "motion": "stretches Si–N"}, {"frequency_cm-1": 866, "symmetry": "A1 (∥ c)", "relative_intensity": 100, "raman_active": true, "kinetic_energy": "N 81%, Si 19%", "motion": "stretches Si–N"}, {"frequency_cm-1": 872, "symmetry": "B2", "relative_intensity": null, "raman_active": true, "kinetic_energy": "N 81%, Si 19%", "motion": "stretches Si–N"}, {"frequency_cm-1": 883, "symmetry": "E (⊥ c)", "relative_intensity": 89, "raman_active": true, "kinetic_energy": "N 78%, Si 22%", "motion": "stretches Si–N"}, {"frequency_cm-1": 917, "symmetry": "A2", "relative_intensity": null, "raman_active": false, "kinetic_energy": "N 85%", "motion": "stretches Si–N"}, {"frequency_cm-1": 918, "symmetry": "B1", "relative_intensity": null, "raman_active": true, "kinetic_energy": "N 83%, Si 17%", "motion": "stretches Si–N"}, {"frequency_cm-1": 926, "symmetry": "E (⊥ c)", "relative_intensity": 18, "raman_active": true, "kinetic_energy": "N 82%, Si 18%", "motion": "stretches Si–N"}, {"frequency_cm-1": 937, "symmetry": "E (⊥ c)", "relative_intensity": 10, "raman_active": true, "kinetic_energy": "N 87%", "motion": "stretches Si–N"}, {"frequency_cm-1": 957, "symmetry": "B2", "relative_intensity": null, "raman_active": true, "kinetic_energy": "N 84%, Si 15%", "motion": "stretches Si–N"}, {"frequency_cm-1": 961, "symmetry": "A2", "relative_intensity": null, "raman_active": false, "kinetic_energy": "N 80%, Si 20%", "motion": "stretches Si–N"}, {"frequency_cm-1": 964, "symmetry": "A1 (∥ c)", "relative_intensity": 13, "raman_active": true, "kinetic_energy": "N 82%, Si 18%", "motion": "stretches Si–N"}, {"frequency_cm-1": 967, "symmetry": "A2", "relative_intensity": null, "raman_active": false, "kinetic_energy": "N 73%, Si 27%", "motion": "stretches Si–N"}, {"frequency_cm-1": 981, "symmetry": "A1 (∥ c)", "relative_intensity": 13, "raman_active": true, "kinetic_energy": "N 82%, Si 18%", "motion": "stretches Si–N"}, {"frequency_cm-1": 1016, "symmetry": "E (⊥ c)", "relative_intensity": 62, "raman_active": true, "kinetic_energy": "N 86%", "motion": "stretches Si–N"}, {"frequency_cm-1": 1025, "symmetry": "B1", "relative_intensity": null, "raman_active": true, "kinetic_energy": "N 90%", "motion": "stretches Si–N"}, {"frequency_cm-1": 1036, "symmetry": "E (⊥ c)", "relative_intensity": 12, "raman_active": true, "kinetic_energy": "N 82%, Si 18%", "motion": "stretches Si–N"}, {"frequency_cm-1": 1067, "symmetry": "B2", "relative_intensity": null, "raman_active": true, "kinetic_energy": "N 82%, Si 18%", "motion": "stretches Si–N"}, {"frequency_cm-1": 1181, "symmetry": "E (⊥ c)", "relative_intensity": 42, "raman_active": true, "kinetic_energy": "N 82%, Si 18%", "motion": "stretches Si–N"}]}, "ground_state": {"method": "r²SCAN", "program": "our DFT code", "energy_above_hull_meV_per_atom": 0, "magnetic_order_without_4f_moments": "none"}, "notes_on_the_results": {"notes": ["The second strongest line, at 883 cm⁻¹, is 89% as strong as the strongest, so a small error could make them change places.", "The Born charges, as means over directions and each element's atoms, are 3.73 for Sm, 3.21 for Si and −2.77 for N. A line's dipole needn't follow from the mean Born charges, since their principal values run from 2.48 to 3.91 for Si and from −4.49 to −1.30 for N."]}, "run_times": {"this_property": ["Our DFT code, r²SCAN DFPT Γ-point phonons, permittivity and Born charges with their ground state (40 atoms, 24 k-points, 96-point k-mesh for the field's response in a reduced basis): 8.6 min on 16 vCPUs (Intel Xeon 6975P-C)."]}}